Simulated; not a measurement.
{"step": "NH* + O* → OH* + N*", "face": "Co(0001)", "about": "Part of a network of reactions for the thermal atomic layer deposition of Co on itself. The slab was cut from the crystal at rev-vdW-DF2's lattice (a = 2.478, c = 4.003 Å), and is 6.0 Å thick, with its lowest 50% of atoms held. It's a magnet in rev-vdW-DF2, with up to 1.7 μB on an atom, and the learned potentials that proposed its structures take no spin. In rev-vdW-DF2's tests of this slab with Cl, CO and an adatom, a finer k-mesh than the energies' moved an energy of adsorption by up to 0.02 eV (1.2%), a wider cell (where the site was the same) by 0.01 eV (0.7%), and more held layers by 0.02 eV (0.9%), where the percentages are of those energies' mean size. r²SCAN+rVV10 makes the clean slab a stronger magnet than rev-vdW-DF2 does (1.80 μB an atom against 1.67), and can stand apart on it: counted from CH₄ and H₂, it puts a C atom 0.67 eV higher, against at most 0.13 on the pure metals without spin.", "method": "Plane-wave PAW DFT in our DFT code. rev-vdW-DF2 made the structures and vibrations, from starts that learned potentials proposed, and r²SCAN+rVV10, optB88-vdW and RPBE are single points on those structures. optB88-vdW is close kin to rev-vdW-DF2, so their agreement shows little, and RPBE has no dispersion, so it binds large fragments too weakly. A star marks what is adsorbed. Each fragment is alone in its cell on a clean face, where a film that grows is crowded and rough. Energies are electronic, with no zero-point energy unless they say so. The slab is Co64, with its lowest 32 atoms held, in a cell of 0.85 nm² by 22.5 Å, with a dipole correction. Its k-mesh is 2×2 shifted for structures and 3×3 shifted for energies, which are extrapolated from a Gaussian smearing of 0.2 eV. Each energy had a search for lower electronic states. rev-vdW-DF2's also tested for a magnet, and the other methods have spin only where it found one. Wavenumbers are with the slab held still, so by the reduced mass the stretch of a bond to one of its atoms is too low, by up to about half where that atom is much the lighter. Reactants and products are each at their lowest found, and apart, from runs that aren't among those timed here. Atoms count as bonded within 1.22 times the sum of their covalent radii plus 0.1 Å, and hollows of different stacking aren't told apart.", "search": "The learned potential PET-MAD began 18 scans and 40 guesses with the bonds half made, and refined the lowest, which it also tried at 24 other places. Another learned potential climbed from 32 copies of the lowest tops. DFT tried 2 of the lowest paths, and a lower one may exist. Moves between sites and conformers are taken to be faster than the step. One calculator jumped between all these structures, which is the likely cause of any warning on its trajectory's energy.", "known_errors": ["Against 15 barriers of small molecules on Ru, Rh, Ir and NiAl, derived from measurements (three are those of functionals that match molecular beams, one of them RPBE), the mean absolute error was 0.41 eV (46% of the mean size) in rev-vdW-DF2, 0.50 (55%) in r²SCAN+rVV10, 0.35 (39%) in optB88-vdW and 0.16 (18%) in RPBE. On average rev-vdW-DF2 put the 7 from the gas 0.56 eV (77%) too low, the 5 splittings on the surface 0.29 eV (31%) too low and the 3 recombinations 0.28 eV (22%) too high. In rev-vdW-DF2, 29 differences between them of over 0.2 eV (0.87 on average) were 58% off, and 86% had the right sign. So rev-vdW-DF2 missed our pass mark (0.2 eV and 25%, with differences under 50% off and 85% right in sign). RPBE met it. Trends between faces are barely tested. No measured case had a halogen, a precursor or a large ligand, or was on Mo or a silicide.", "A random 162 steps were searched again on PET-MAD alone, about three times as hard and from another seed. In rev-vdW-DF2 its top was over 0.1 eV lower (about 14% of a typical barrier) in 24, and that much higher in 11. Only 10 of the lower ones were converged saddles that lead to the products, and those were at most 0.5 eV lower.", "As a test of the program alone, VASP made r²SCAN+rVV10 single points on the same structures for 1099 steps of smaller fragments without spin. Its barriers differed from our DFT code's by a mean 0.004 eV (0.6% of their mean size), and by at most 0.03."], "outcome": "The top is a saddle that was converged on DFT's forces, with a negative curvature along its mode. DFT relaxations from its two sides gave the structures before and after it. Those could stop at 0.05 eV/Å, so either may be a shelf and no true minimum.", "top_above_the_reactants_eV": {"rev-vdW-DF2": 1.41, "r²SCAN+rVV10": 1.5, "optB88-vdW": 1.46, "RPBE": 1.46, "range": "0.09 eV, 6% of their mean size (0.09 eV without RPBE)"}, "reaction_energy_eV": {"rev-vdW-DF2": 0.37, "r²SCAN+rVV10": 0.5, "optB88-vdW": 0.39, "RPBE": 0.45, "range": "0.13 eV, 30% of their mean size (0.13 eV without RPBE)", "signs": "agree"}, "rates": {"about": "By transition-state theory, at kT/h over the highest in free energy of the top and the two sides, with no tunnelling, diffusion or count of equivalent paths. Where two fragments meet, a constant is per site, and is to be multiplied by both coverages. The adsorbate's atoms vibrate harmonically on a rigid slab, with imaginary modes and those under 50 cm⁻¹ raised to that, which understates the entropy of what is loosely bound.", "°C": [200, 300, 400], "forward": {"rev-vdW-DF2_zero_point_change_to_the_top_eV": -0.14, "rev-vdW-DF2_prefactor_over_the_top_at_300_°C_per_s": "9.8e+12", "log10_rate_constant_per_s": {"rev-vdW-DF2": [-0.5, 1.9, 3.6], "r²SCAN+rVV10": [-1.5, 1.1, 2.9], "optB88-vdW": [-1.1, 1.4, 3.1], "RPBE": [-1.1, 1.4, 3.1], "range": [1.0, 0.8, 0.7], "range_without_RPBE": [1.0, 0.8, 0.7]}}, "backward": {"rev-vdW-DF2_zero_point_change_to_the_top_eV": -0.13, "rev-vdW-DF2_prefactor_over_the_top_at_300_°C_per_s": "5.4e+12", "log10_rate_constant_per_s": {"rev-vdW-DF2": [3.1, 4.8, 6.0], "r²SCAN+rVV10": [3.5, 5.1, 6.3], "optB88-vdW": [2.7, 4.4, 5.7], "RPBE": [3.3, 4.9, 6.1], "range": [0.8, 0.7, 0.6], "range_without_RPBE": [0.8, 0.7, 0.6]}}}, "in_rev-vdW-DF2": {"apart": {"NH*": "N to 3 Co", "O*": "O to 3 Co", "N*": "N to 3 Co", "OH*": "O to 3 Co"}, "along_the_path": {"before": {"eV_against_the_top_on_the_structures_mesh": -1.22, "parting_N1–H2_Å": 1.03, "forming_H2–O3_Å": 2.84, "bonded": "N to 3 Co; O to 3 Co"}, "top": {"eV_against_the_top_on_the_structures_mesh": 0.0, "parting_N1–H2_Å": 1.32, "forming_H2–O3_Å": 1.26, "bonded": "N to 3 Co; O to 3 Co"}, "after": {"eV_against_the_top_on_the_structures_mesh": -0.8, "parting_N1–H2_Å": 3.02, "forming_H2–O3_Å": 0.97, "bonded": "N to 3 Co; O to 3 Co"}}, "at_the_top": {"bonds_to_the_slab_Å": {"N1–Co(s)": [1.8, 1.81, 1.86], "O3–Co(s)": [1.91, 1.97, 2.01]}, "own_bonds_Å": {"N1–H2": 1.32}, "bader_charge_e": -1.47, "bader_charges_e": {"N1": -0.99, "H2": 0.52, "O3": -1.01}, "work_function_eV": {"clean": 5.21, "with_it": 5.32}, "d_band_centre_of_the_bonded_atoms_when_clean_eV": -1.39, "moment_of_the_cell_μB": {"clean": 106.89, "with_it": 104.98}, "largest_move_of_a_slab_atom_Å": 0.11, "wavenumbers_cm-1": "1642i 295 314 429 445 501 576 988 1443", "structure_Å": "N1 0.00 0.00 1.12; H2 -0.56 -1.05 1.69; O3 -1.17 -2.10 1.35; Co(s) -0.03 1.50 0.10; Co(s) 1.28 -0.68 0.05; Co(s) -1.34 -0.63 -0.01; Co(s) -2.52 -2.82 0.10; Co(s) 0.03 -2.87 0.07"}}, "run_times": ["a search for a fragment's poses with the learned potential PET-MAD (66 atoms): 91 s on 16 vCPUs (Intel Xeon).", "a search for a step's saddles with the learned potential PET-MAD (67 atoms): 318 s on 16 vCPUs (Intel Xeon).", "rev-vdW-DF2 search for a saddle and its ends in our DFT code, with the learned potential PET-MAD choosing the steps (67 atoms): 1,035 s on 16 vCPUs (Intel Xeon).", "rev-vdW-DF2 relaxation of a slab in our DFT code (64 atoms): 82 s on 16 vCPUs (Intel Xeon).", "rev-vdW-DF2 single point on a slab in our DFT code, with a search for lower electronic states, 3 runs (64 to 67 atoms): 138 to 295 s each on 16 vCPUs (Intel Xeon).", "r²SCAN+rVV10 single point on a slab in our DFT code, with a search for lower electronic states, 2 runs (64 to 67 atoms): 241 to 304 s each on 16 vCPUs (AMD EPYC).", "optB88-vdW single point on a slab in our DFT code, with a search for lower electronic states, 2 runs (64 to 67 atoms): 277 to 319 s each on 16 vCPUs (Intel Xeon).", "RPBE single point on a slab in our DFT code, with a search for lower electronic states, 2 runs (64 to 67 atoms): 86 to 124 s each on 16 vCPUs (AMD EPYC).", "searches for saddles and their ends with a learned potential, and not DFT (67 atoms): 6 s on one shared H100.", "rev-vdW-DF2 force constants of an adsorbate by finite differences in our DFT code (67 atoms): 382 s on 16 vCPUs (AMD EPYC)."]}